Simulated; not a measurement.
{"formula": "Sr2FeScO5", "space_group": "Cmc2_1", "property": "infrared spectrum", "method": {"name": "r²SCAN+U (U = 2.5 eV on Fe), from the harmonic vibrations at Γ and the Born charges, with those charges from Berry phases, and with the electronic permittivity in HSE06", "program": "dft", "known_error": "In our tests of r²SCAN on 200 measured infrared and Raman lines of 41 crystals, half of the frequencies were within 1.6% and nine in ten within 7%, soft ones worst, but no intensity was compared with a measurement; none of those tests was on a magnet."}, "notes": ["By symmetry, the optical modes are 9A2, seen in Raman spectra alone; and 17A1 + 8B1 + 17B2, seen in both Raman and infrared spectra.", "Only a few kinds of bond are examined in naming a mode's motion, so it may also stretch others.", "The magnetic order has less symmetry than the atoms, and the modes are averaged over its domains, so any splitting that it causes is left out.", "The lines are at their harmonic, transverse frequencies. Stability away from Γ wasn't calculated. Intensities are areas, averaged over directions and for a mole of the formula as it's written. A relative one has the largest as 100, and is null where symmetry forbids the line. Brackets give the direction of the field that is absorbed. Only the main shares of the kinetic energy are given.", "The remaining notes are on the crystal's structure and ground state.", "In our tests on oxides, the gap in r²SCAN with a U missed measured ones by 0.5 eV on average, and was about as often too wide as too narrow.", "r²SCAN+U can choose the wrong magnetic order, or give one to a crystal that really has none."], "caution": "Some of these results are doubtful; see the notes after them.", "values": {"infrared_active_lines": 42, "strongest_line_cm-1": 235, "its_intensity_km_per_mol": 1343, "total_intensity_km_per_mol": 7188, "highest_polar_longitudinal_frequency_cm-1": 694, "lines": [{"frequency_cm-1": 74, "symmetry": "A1 (∥ c)", "relative_intensity": 0, "raman_active": true, "kinetic_energy": "Sr 74%"}, {"frequency_cm-1": 82, "symmetry": "A2", "relative_intensity": null, "raman_active": true, "kinetic_energy": "Sr 89%"}, {"frequency_cm-1": 93, "symmetry": "A2", "relative_intensity": null, "raman_active": true, "kinetic_energy": "Sc 42%, Sr 24%, Fe 18%"}, {"frequency_cm-1": 115, "symmetry": "B2 (∥ b)", "relative_intensity": 0, "raman_active": true, "kinetic_energy": "Sr 83%"}, {"frequency_cm-1": 117, "symmetry": "B1 (∥ a)", "relative_intensity": 0, "raman_active": true, "kinetic_energy": "Sr 99%"}, {"frequency_cm-1": 119, "symmetry": "B1 (∥ a)", "relative_intensity": 0, "raman_active": true, "kinetic_energy": "Sc 47%, Sr 36%"}, {"frequency_cm-1": 121, "symmetry": "A1 (∥ c)", "relative_intensity": 0, "raman_active": true, "kinetic_energy": "Sr 43%, Sc 21%, Fe 19%"}, {"frequency_cm-1": 123, "symmetry": "A2", "relative_intensity": null, "raman_active": true, "kinetic_energy": "Sr 77%"}, {"frequency_cm-1": 123, "symmetry": "A1 (∥ c)", "relative_intensity": 0, "raman_active": true, "kinetic_energy": "Sr 57%, Fe 30%"}, {"frequency_cm-1": 140, "symmetry": "B2 (∥ b)", "relative_intensity": 1, "raman_active": true, "kinetic_energy": "Fe 56%, O 22%, Sr 22%"}, {"frequency_cm-1": 145, "symmetry": "A1 (∥ c)", "relative_intensity": 17, "raman_active": true, "kinetic_energy": "O 36%, Sr 36%, Fe 27%"}, {"frequency_cm-1": 152, "symmetry": "B2 (∥ b)", "relative_intensity": 2, "raman_active": true, "kinetic_energy": "Sr 81%"}, {"frequency_cm-1": 167, "symmetry": "A2", "relative_intensity": null, "raman_active": true, "kinetic_energy": "Fe 49%, Sc 38%"}, {"frequency_cm-1": 169, "symmetry": "B1 (∥ a)", "relative_intensity": 17, "raman_active": true, "kinetic_energy": "Fe 51%, Sc 28%"}, {"frequency_cm-1": 171, "symmetry": "B2 (∥ b)", "relative_intensity": 1, "raman_active": true, "kinetic_energy": "Sr 38%, Sc 22%, Fe 21%"}, {"frequency_cm-1": 178, "symmetry": "B2 (∥ b)", "relative_intensity": 0, "raman_active": true, "kinetic_energy": "Sr 59%, O 18%"}, {"frequency_cm-1": 209, "symmetry": "A1 (∥ c)", "relative_intensity": 9, "raman_active": true, "kinetic_energy": "O 64%, Sr 35%"}, {"frequency_cm-1": 224, "symmetry": "A1 (∥ c)", "relative_intensity": 6, "raman_active": true, "kinetic_energy": "Sr 39%, O 36%, Fe 16%"}, {"frequency_cm-1": 231, "symmetry": "B2 (∥ b)", "relative_intensity": 16, "raman_active": true, "kinetic_energy": "O 73%"}, {"frequency_cm-1": 235, "symmetry": "B1 (∥ a)", "relative_intensity": 100, "raman_active": true, "kinetic_energy": "O 80%"}, {"frequency_cm-1": 238, "symmetry": "A1 (∥ c)", "relative_intensity": 20, "raman_active": true, "kinetic_energy": "O 49%, Sr 37%"}, {"frequency_cm-1": 253, "symmetry": "A2", "relative_intensity": null, "raman_active": true, "kinetic_energy": "O 83%"}, {"frequency_cm-1": 255, "symmetry": "B2 (∥ b)", "relative_intensity": 7, "raman_active": true, "kinetic_energy": "Sc 61%, O 25%"}, {"frequency_cm-1": 266, "symmetry": "B1 (∥ a)", "relative_intensity": 6, "raman_active": true, "kinetic_energy": "O 98%"}, {"frequency_cm-1": 266, "symmetry": "A2", "relative_intensity": null, "raman_active": true, "kinetic_energy": "O 98%"}, {"frequency_cm-1": 267, "symmetry": "B2 (∥ b)", "relative_intensity": 0, "raman_active": true, "kinetic_energy": "O 44%, Sr 27%, Sc 26%"}, {"frequency_cm-1": 269, "symmetry": "A1 (∥ c)", "relative_intensity": 0, "raman_active": true, "kinetic_energy": "Sc 42%, O 32%"}, {"frequency_cm-1": 300, "symmetry": "A1 (∥ c)", "relative_intensity": 0, "raman_active": true, "kinetic_energy": "O 76%"}, {"frequency_cm-1": 302, "symmetry": "B2 (∥ b)", "relative_intensity": 67, "raman_active": true, "kinetic_energy": "O 79%"}, {"frequency_cm-1": 320, "symmetry": "A2", "relative_intensity": null, "raman_active": true, "kinetic_energy": "O 96%"}, {"frequency_cm-1": 323, "symmetry": "B1 (∥ a)", "relative_intensity": 36, "raman_active": true, "kinetic_energy": "O 91%"}, {"frequency_cm-1": 332, "symmetry": "A2", "relative_intensity": null, "raman_active": true, "kinetic_energy": "O 96%"}, {"frequency_cm-1": 337, "symmetry": "A1 (∥ c)", "relative_intensity": 0, "raman_active": true, "kinetic_energy": "O 82%"}, {"frequency_cm-1": 341, "symmetry": "B1 (∥ a)", "relative_intensity": 2, "raman_active": true, "kinetic_energy": "O 100%"}, {"frequency_cm-1": 348, "symmetry": "B2 (∥ b)", "relative_intensity": 0, "raman_active": true, "kinetic_energy": "O 92%"}, {"frequency_cm-1": 355, "symmetry": "B2 (∥ b)", "relative_intensity": 63, "raman_active": true, "kinetic_energy": "O 81%"}, {"frequency_cm-1": 364, "symmetry": "A1 (∥ c)", "relative_intensity": 12, "raman_active": true, "kinetic_energy": "O 70%, Sc 24%"}, {"frequency_cm-1": 391, "symmetry": "A1 (∥ c)", "relative_intensity": 40, "raman_active": true, "kinetic_energy": "O 44%, Sc 43%"}, {"frequency_cm-1": 435, "symmetry": "B2 (∥ b)", "relative_intensity": 3, "raman_active": true, "kinetic_energy": "O 95%"}, {"frequency_cm-1": 467, "symmetry": "A1 (∥ c)", "relative_intensity": 0, "raman_active": true, "kinetic_energy": "O 85%"}, {"frequency_cm-1": 471, "symmetry": "B2 (∥ b)", "relative_intensity": 10, "raman_active": true, "kinetic_energy": "O 81%"}, {"frequency_cm-1": 488, "symmetry": "A1 (∥ c)", "relative_intensity": 14, "raman_active": true, "kinetic_energy": "O 91%"}, {"frequency_cm-1": 505, "symmetry": "A1 (∥ c)", "relative_intensity": 3, "raman_active": true, "kinetic_energy": "O 89%"}, {"frequency_cm-1": 511, "symmetry": "B2 (∥ b)", "relative_intensity": 2, "raman_active": true, "kinetic_energy": "O 77%"}, {"frequency_cm-1": 549, "symmetry": "B2 (∥ b)", "relative_intensity": 0, "raman_active": true, "kinetic_energy": "O 80%, Sc 15%"}, {"frequency_cm-1": 578, "symmetry": "A1 (∥ c)", "relative_intensity": 15, "raman_active": true, "kinetic_energy": "O 89%", "motion": "stretches Fe–O"}, {"frequency_cm-1": 597, "symmetry": "A2", "relative_intensity": null, "raman_active": true, "kinetic_energy": "O 82%, Fe 18%", "motion": "stretches Fe–O"}, {"frequency_cm-1": 597, "symmetry": "B1 (∥ a)", "relative_intensity": 43, "raman_active": true, "kinetic_energy": "O 82%, Fe 18%", "motion": "stretches Fe–O"}, {"frequency_cm-1": 603, "symmetry": "B2 (∥ b)", "relative_intensity": 9, "raman_active": true, "kinetic_energy": "O 93%", "motion": "stretches Fe–O"}, {"frequency_cm-1": 623, "symmetry": "A1 (∥ c)", "relative_intensity": 6, "raman_active": true, "kinetic_energy": "O 94%", "motion": "stretches Fe–O"}, {"frequency_cm-1": 659, "symmetry": "B2 (∥ b)", "relative_intensity": 1, "raman_active": true, "kinetic_energy": "O 82%, Fe 16%", "motion": "stretches Fe–O"}]}, "structure": {"cell": {"a": 3.279, "b": 13.932, "c": 10.551}, "sites": [["Sr", "4a", 0, 0.1182, 0], ["Sr", "4a", 0, 0.135, 0.4235], ["Fe", "4a", 0, 0.4924, 0.2361], ["Sc", "4a", 0, 0.2176, 0.7027], ["O", "4a", 0, 0.0567, 0.6726], ["O", "4a", 0, 0.2853, 0.0714], ["O", "4a", 0, 0.2986, 0.3311], ["O", "4a", 0, 0.3712, 0.7008], ["O", "4a", 0, 0.4991, 0.9124]], "relaxed_in": "r²SCAN+U (U = 2.5 eV on Fe)", "starting_structure": "a calculated one from the Alexandria database"}, "ground_state": {"method": "r²SCAN+U", "program": "dft", "energy_above_hull_meV_per_atom": 49, "magnetic_order": "antiferromagnetic"}, "notes_on_the_results": {"notes": ["Those differ slightly, which adds to the error of any difference between the runs, and can by itself fail a check.", "The field's k-mesh was a little too coarse. So HSE06's response is corrected by half of the change that PBEsol+U shows from that mesh to a converged one, since HSE06's electronic permittivity changed by about that share in our tests. Uncorrected, the mean electronic permittivity is 3.92. In our tests HSE06's electronic permittivity was 5% below the measured one in MnO, and 7 to 25% below PBEsol+U's in four oxides.", "The Born charges, as means over directions and each element's atoms, are 2.49 for Sr, 2.87 for Fe, 3.88 for Sc and −2.35 for O. A line's dipole needn't follow from the mean Born charges, since their principal values run from 3.02 to 4.63 for Sc and from −3.45 to −1.46 for O.", "The remaining notes are on the crystal's structure and ground state.", "The crystal's relaxation moved far from the starting structure."]}, "run_times": {"this_property": ["r²SCAN+U finite-difference Γ-point phonons with their ground state (36 atoms, 24 k-points, spin-polarised): 24 min on 16 vCPUs (Intel Xeon).", "r²SCAN+U single point with Berry-phase polarisation, 55 runs (36 atoms, 48 k-points, spin-polarised): 37 s to 3.2 min each on 16 vCPUs (Intel Xeon), summing to 83 min.", "HSE06 single point (36 atoms, 6 k-points, spin-polarised): 2.3 min on 16 vCPUs (Intel Xeon).", "HSE06 DFPT permittivity and Born charges with their ground state (36 atoms, 6 k-points, spin-polarised): 21 min on 32 vCPUs (Intel Xeon).", "PBEsol+U single point (36 atoms, 24 k-points, spin-polarised): 42 s on 4 vCPUs (AMD EPYC).", "PBEsol+U single point (36 atoms, 90 k-points, spin-polarised): 51 s on 16 vCPUs (Intel Xeon).", "PBEsol+U single point with band energies, 2 runs (36 atoms, 90 k-points, spin-polarised): 60 s (bands at 5 k-points) and 3.8 min (bands at 78 k-points) on 16 vCPUs (Intel Xeon).", "PBEsol+U DFPT permittivity and Born charges with their ground state (36 atoms, 6 k-points, spin-polarised): 3.5 min on 16 vCPUs (Intel Xeon).", "PBEsol+U DFPT permittivity and Born charges with their ground state (36 atoms, 32 k-points, further k-points of its own for the field's response, spin-polarised): 2.1 min on 16 vCPUs (Intel Xeon).", "Together these used 43 vCPU-hours."]}}